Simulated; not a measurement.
{"title": "The residual resistivity of NiSi (MnP type) with Si on sites of Ni, 6.2 for each 100 of all its sites, which is 12% of its Ni sites", "composition, at.%": {"Ni": 43.8, "Si": 56.2}, "the perfect crystal": "NiSi (MnP type), Pnma (62)", "series": ["The residual resistivity of NiSi (MnP type) with Si on sites of Ni", "The residual resistivity of NiSi (MnP type) with defects, about 6 for each 100 of all the crystal's sites", "The residual resistivity of silicides with Si on sites of the other element, about 6 for each 100 of all the crystal's sites"], "method": "The Kubo–Greenwood formula, summed by our own script on the levels and velocities of plane-wave PAW DFT in VASP 6.6.1, in r²SCAN, PBEsol and LDA, all on structures that PBEsol relaxed at 400 eV on 2×2×2 k-points. Each method has one self-consistent run on each cell, on 8 other inequivalent k-points, at 400 eV, with a Gaussian smearing of 0.1 eV and the PBE PAW datasets Si and Ni. These cells have no spin, since PBEsol, begun with parallel moments, had kept none over 0.15 μB by the end of its relaxation, though its iterations can lose weak ones. A periodic cell conducts perfectly by itself, so each one's conductivity, as a mean over directions, was summed with an added scattering rate η of 0.1 to 0.5 eV (a Lorentzian's half width), and fitted to 1/(ρ + aη) + cη. The result is the cells' mean ρ, and the extrapolation is our own. The atoms are at rest, so it leaves out phonons, as well as grain boundaries, surfaces, spin–orbit coupling and localisation beyond the cell.", "structures found by": "Three supercells of different shapes each had 96 Ni and 96 Si sites. In each, 12 random Ni atoms were replaced by Si. Each cell was shaken and relaxed on the learned potential PET-MAD, and PBEsol then relaxed its atoms and its cell. The disorder is frozen in, and wasn't annealed. We didn't calculate whether the crystal would hold so much, or would hold it in this form, so a real film may instead have other defects, clusters or a second phase.", "our tests": "We compared about 680 of our results with about 3 defects for each 100 sites, in PBEsol, with the dilute limit by another method and program, which they needn't match exactly. In hosts with ample carriers, about 530 defects with no spin gave a median of 0.99 times that limit, with four fifths between 0.78 and 1.22 times, and all between 0.3 and 2.5. Another 70 weak scatterers, whose limit is under 5 µΩ·cm, gave 0.8 to 2.3 times, and 34 that were run with spin 0.2 to 1.9. In semimetals and other hosts with few carriers, 46 gave 0.1 to 3.3 times. That leaves out the cases that we call unresolved and ten whose guests lay in another place, and no larger amount was compared. The functionals share these errors, so their spread is no bound on them.", "lab check": "This method narrowly passed its lab check on crystals. r²SCAN (or PBEsol, for three with moments) was off by a factor of 1.32 on average, where our limit for passing is 1.35, against the measured residual resistivities of 21 crystals with 2 to 26% of vacancies or solutes. It gave 0.6 to 1.3 times the measured value, but 3.5 times for one nitride whose perfect crystal is unstable. It put in the right order all ten pairs that differ only in amount, and whose measured values differ by over 20%. None had interstitials or exchanged atoms, and none was of NiAl, TiN, Ru, Mo, Rh or Ir.", "doubts": ["Some of these results are doubtful; see the notes after them."], "results": {"r²SCAN": {"the residual resistivity, in µΩ·cm": 83.7, "the same from each cell alone, µΩ·cm": [71.6, 96.8, 82.7], "the same from η of 0.2 to 0.6 eV, µΩ·cm": 86.3, "the same for the perfect crystal, which should give zero, µΩ·cm": 0.9, "states at the Fermi level, per eV and atom": 0.32, "the perfect crystal's states there": 0.26}, "PBEsol": {"the residual resistivity, in µΩ·cm": 78.8, "the same from each cell alone, µΩ·cm": [68.3, 91.1, 76.9], "the same from η of 0.2 to 0.6 eV, µΩ·cm": 81.4, "the same for the perfect crystal, which should give zero, µΩ·cm": 1.0, "states at the Fermi level, per eV and atom": 0.34, "the perfect crystal's states there": 0.27}, "LDA": {"the residual resistivity, in µΩ·cm": 77.6, "the same from each cell alone, µΩ·cm": [67.3, 90.0, 75.6], "the same from η of 0.2 to 0.6 eV, µΩ·cm": 80.2, "the same for the perfect crystal, which should give zero, µΩ·cm": 0.9, "states at the Fermi level, per eV and atom": 0.34, "the perfect crystal's states there": 0.27}}, "the methods' range, as % of their mean": 8, "the resistivity over the number of defects for each 100 of all the sites, µΩ·cm": {"r²SCAN": 13, "PBEsol": 13, "LDA": 12}, "each element's rough share of the states at the Fermi level within the atoms' spheres, in r²SCAN, %": {"Ni": 76, "Si": 24}, "the relaxed cells, in PBEsol": {"density, g/cm³": 5.58, "the perfect crystal's density, g/cm³": 6.09, "swelling over the perfect crystal with as many sites, % by volume (unsure by 0.5 points or more)": 4.2, "the largest principal strain of any cell against the perfect crystal, at equal volumes, % (unsure by up to 2 points)": 6.5, "rms move of the atoms from their sites, Å": 0.19, "shortest and typical distance from an atom of the first element to the nearest of the second, Å": {"Ni–Ni": [2.39, 2.54], "Ni–Si": [2.21, 2.28], "Si–Si": [2.33, 2.52]}}, "the first cell": {"vectors, Å": [[-0.01, 6.964, -11.404], [-9.776, -7.043, -5.758], [-9.807, 7.083, 5.764]], "atoms, Å": [["Si", -13.93, 0.87, -5.18], ["Si", -13.21, 2.57, -2.34], ["Si", -10.73, 2.52, -0.52], ["Si", -11.45, 0.84, -3.33], ["Si", -12.31, 2.66, 1.28], ["Si", -13.88, 0.86, 0.45], ["Si", -13.23, 9.69, -7.79], ["Si", -10.73, 9.57, -6.17], ["Si", -11.37, 7.74, -9.02], ["Si", -14.68, 4.3, -7.28], ["Si", -13.85, 4.32, -10.86], ["Si", -13.16, 6.18, -8.08], ["Si", -10.85, 6.02, -6.62], ["Si", -11.43, 4.3, -9.13], ["Si", -9.88, 5.98, -4.37], ["Si", -13.78, 4.36, -4.98], ["Si", -13.06, 6.05, -2.43], ["Si", -10.72, 5.99, -0.8], ["Si", -11.33, 4.19, -3.35], ["Si", -9.84, 6.12, 1.44], ["Si", -13.79, 4.54, 0.43], ["Si", -3.22, -1.0, -2.41], ["Si", -10.6, 13.04, -6.05], ["Si", -11.25, 4.35, 2.58], ["Si", -12.17, 7.97, -1.3], ["Si", -13.74, 7.92, -5.09], ["Si", -3.32, 2.8, -8.12], ["Si", -10.71, 9.86, -0.57], ["Si", -11.27, 7.94, -3.62], ["Si", -8.91, -2.41, -5.19], ["Si", -8.21, -0.86, -2.37], ["Si", -5.7, 6.14, -11.85], ["Si", -6.36, -2.45, -3.26], ["Si", -8.92, 0.92, -10.92], ["Si", -8.21, 2.56, -8.1], ["Si", -5.64, 2.58, -6.24], ["Si", -6.35, 0.94, -8.97], ["Si", -8.91, 0.84, -5.25], ["Si", -8.18, 2.39, -2.49], ["Si", -5.82, 2.54, -0.65], ["Si", -6.32, 0.83, -3.34], ["Si", -4.93, 2.66, 1.71], ["Si", -8.89, 0.84, 0.52], ["Si", -8.22, 9.57, -8.0], ["Si", -5.8, 9.54, -6.27], ["Si", -6.48, 7.66, -8.96], ["Si", -8.91, 4.35, -10.89], ["Si", -8.27, 6.03, -8.02], ["Si", -5.81, 6.06, -6.19], ["Si", -6.42, 4.33, -9.08], ["Si", -7.35, 4.39, -1.46], ["Si", -8.9, 4.09, -5.37], ["Si", -8.59, 6.21, -2.43], ["Si", -5.97, 6.23, -0.42], ["Si", -6.39, 4.33, -3.71], ["Si", -8.66, 4.13, 0.54], ["Si", -8.52, 6.12, 3.5], ["Si", -15.56, 5.99, -11.88], ["Si", -6.6, 4.46, 2.43], ["Si", -8.95, 7.97, -5.31], ["Si", -8.26, 9.59, -2.42], ["Si", -15.89, 2.45, -6.05], ["Si", -6.51, 7.8, -3.45], ["Si", -17.15, 0.85, -1.07], ["Si", -8.81, 8.08, 0.41], ["Si", -8.38, -4.23, -7.84], ["Si", -15.63, 2.81, -0.51], ["Si", -16.31, 0.87, -3.47], ["Si", -17.11, 4.41, -7.03], ["Si", -8.84, 11.41, -5.05], ["Si", -17.99, 6.35, -8.06], ["Si", -15.61, 6.24, -6.06], ["Si", -16.09, 4.3, -9.33], ["Si", -9.82, -4.25, -9.78], ["Si", -2.33, 0.94, -1.26], ["Si", -3.63, 0.89, -5.05], ["Si", -3.35, 2.85, -2.33], ["Si", -10.67, -4.17, -6.11], ["Si", -1.39, 0.86, -3.49], ["Si", -3.83, 0.79, 0.59], ["Si", -13.16, 2.6, -13.62], ["Si", -10.69, 2.63, -11.94], ["Si", -11.36, 0.85, -14.81], ["Si", -3.99, 4.39, -10.87], ["Si", -3.28, 6.1, -8.02], ["Si", -10.64, -0.85, -11.9], ["Si", -1.45, 4.32, -8.98], ["Si", -3.97, 4.39, -5.17], ["Si", -13.23, -0.85, -8.06], ["Si", -10.74, -0.76, -6.14], ["Si", -11.36, -2.41, -8.95], ["Si", -13.91, -2.52, -5.32], ["Si", -13.26, -0.87, -2.38], ["Si", -10.73, 6.11, -11.88], ["Si", -11.38, -2.56, -3.32], ["Si", -13.82, 0.77, -10.99], ["Si", -13.18, 2.46, -8.19], ["Si", -10.78, 2.57, -6.23], ["Si", -11.38, 0.87, -9.08], ["Si", -7.34, -4.29, -4.38], ["Si", -8.97, 0.8, -16.43], ["Si", -8.29, 2.67, -13.47], ["Si", -5.73, 2.61, -11.93], ["Si", -16.16, 7.87, -8.94], ["Si", -8.72, -2.39, -10.87], ["Si", -8.19, -0.76, -8.03], ["Si", -5.7, -0.82, -6.24], ["Si", -16.34, 4.54, -3.31], ["Ni", -14.85, 0.93, -1.68], ["Ni", -12.38, 2.53, -4.61], ["Ni", -9.87, 2.51, -3.99], ["Ni", -12.27, 0.8, -1.16], ["Ni", -14.61, 7.88, -7.32], ["Ni", -9.85, 2.55, 1.74], ["Ni", -12.2, 7.87, -6.78], ["Ni", -12.35, 6.07, -10.3], ["Ni", -9.87, 6.06, -9.65], ["Ni", -12.38, 4.26, -6.91], ["Ni", -14.65, 4.46, -1.76], ["Ni", -12.18, 6.05, -4.6], ["Ni", -12.18, 4.32, -1.19], ["Ni", -4.79, 4.4, -13.08], ["Ni", -12.11, 6.01, 1.23], ["Ni", -12.15, 11.43, -6.67], ["Ni", -4.66, 0.86, -7.42], ["Ni", -12.29, 9.78, -4.55], ["Ni", -9.84, 9.65, -3.96], ["Ni", -9.76, 4.42, -13.13], ["Ni", -7.31, -0.82, -4.61], ["Ni", -4.8, -0.85, -4.03], ["Ni", -7.25, 4.44, -12.45], ["Ni", -9.78, 0.89, -7.46], ["Ni", -7.35, 2.6, -10.32], ["Ni", -4.91, 2.61, -9.69], ["Ni", -7.22, 0.91, -6.78], ["Ni", -9.77, 0.83, -1.75], ["Ni", -7.32, 2.49, -4.67], ["Ni", -4.85, 2.58, -4.0], ["Ni", -7.26, 0.79, -1.1], ["Ni", -9.75, 7.87, -7.49], ["Ni", -7.22, 2.47, 1.26], ["Ni", -7.3, 7.79, -6.81], ["Ni", -9.79, 4.23, -7.55], ["Ni", -7.38, 6.05, -10.3], ["Ni", -4.91, 6.09, -9.61], ["Ni", -7.26, 4.28, -6.86], ["Ni", -9.66, 4.13, -1.69], ["Ni", -7.53, 6.1, -4.68], ["Ni", -4.99, 6.11, -3.97], ["Ni", -9.7, 11.24, -7.24], ["Ni", -7.61, 6.19, 1.3], ["Ni", -14.88, -0.91, -4.0], ["Ni", -7.31, 11.34, -6.76], ["Ni", -9.91, 8.02, -1.66], ["Ni", -7.41, 9.59, -4.63], ["Ni", -14.77, 2.45, -9.82], ["Ni", -7.4, 7.82, -1.32], ["Ni", -9.81, -6.1, -7.17], ["Ni", -17.38, 2.73, -4.26], ["Ni", -14.87, 2.64, -3.9], ["Ni", -19.42, 4.56, -7.34], ["Ni", -17.17, 6.2, -10.26], ["Ni", -14.76, 6.17, -9.68], ["Ni", -4.67, 0.85, -1.71], ["Ni", -2.31, 2.82, -4.44], ["Ni", -4.83, 7.75, -7.43], ["Ni", -12.34, -4.28, -4.47], ["Ni", -9.7, -4.27, -3.97], ["Ni", -12.17, 0.83, -12.56], ["Ni", -4.83, 4.39, -7.43], ["Ni", -2.42, 6.0, -10.2], ["Ni", -9.8, -0.98, -15.36], ["Ni", -2.36, 4.44, -6.76], ["Ni", -5.04, 4.46, -1.73], ["Ni", -12.29, -0.86, -10.33], ["Ni", -9.83, -0.78, -9.63], ["Ni", -12.21, -2.53, -6.79], ["Ni", -14.69, 4.33, -13.14], ["Ni", -12.39, -0.87, -4.6], ["Ni", -9.88, -0.8, -3.9], ["Ni", -12.25, 4.39, -12.49], ["Ni", -14.75, 0.86, -7.45], ["Ni", -12.33, 2.56, -10.37], ["Ni", -9.86, 2.61, -9.69], ["Ni", -12.31, 0.85, -6.8], ["Ni", -9.74, 0.88, -13.18], ["Ni", -14.64, 2.74, 1.66], ["Ni", -7.26, 0.9, -12.48], ["Ni", -9.75, -2.41, -7.35], ["Ni", -7.36, -0.67, -10.2], ["Ni", -14.73, 6.17, -3.91], ["Ni", -7.28, -2.48, -6.82]]}, "notes_on_the_results": {"doubts": ["A cell changed its shape by 6%, which a film's surroundings might not allow."]}, "run_times": ["relaxations with the learned potential PET-MAD, and not DFT, 4 runs (192 atoms): 35 to 1,564 s each on 4 vCPUs (AMD EPYC).", "PBEsol test for moments, in VASP, 4 runs (192 atoms): 892 to 1,754 s each on 32 vCPUs (AMD EPYC).", "PBEsol relaxation, in VASP, 8 runs (192 atoms): 1,299 to 3,165 s each on 32 vCPUs (AMD EPYC).", "r²SCAN single point with optical matrix elements, in VASP, 6 runs (192 atoms): 1,381 to 3,320 s each on 32 vCPUs (AMD EPYC, Intel Xeon).", "PBEsol single point with optical matrix elements, in VASP, 6 runs (192 atoms): 1,172 to 1,924 s each on 32 vCPUs (AMD EPYC, Intel Xeon).", "LDA single point with optical matrix elements, in VASP, 6 runs (192 atoms): 884 to 2,753 s each on 32 vCPUs (AMD EPYC, Intel Xeon)."]}